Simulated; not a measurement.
{"formula": "Zr2CoNi6", "space_group": "C2/m", "property": "magnetic ground state among collinear orders", "method": {"name": "r²SCAN", "program": "dft", "known_error": "On metals of V to Ni other than oxides and halides in our tests, it told rightly whether a magnet has a net moment or is an antiferromagnet in 82 of 96, made strong magnets' net moments 14% too large on average, and gave moments to 13 of 22 that have no magnetic order. Its competing phases and elements may have used any of our builds. Put on one zero, their energies agreed within 0.13 meV per atom in nine of ten, but about one magnetic run in fifty ended in another state."}, "notes": ["The moments are spins alone, and a site's is that within a sphere whose radius is about 0.4 of its atom's shortest bond.", "A label such as Ni1 counts that element's sites, in the structure's order.", "Moments that are too large can reverse the polarisation's sign, as they do in iron.", "r²SCAN puts the magnetic metals Cr, Fe and Co too low in energy beside many of their compounds, so one that has been made can seem unstable, most of all where that element is among its competing phases.", "In our tests r²SCAN made most magnetic metals' net moments too large, a few by over half. A weak moment can be several times too large, and even a large one may not be real."], "caution": "Some of these results are doubtful; see the notes after them.", "values": {"magnetic_order": "ferromagnetic", "kind_of_order_is_decided_in_this_method": false, "net_moment_μB_per_formula_unit": 2.27, "magnetisation_T": 0.23, "site_moments_μB": {"Zr": -0.1, "Co": 1.48, "Ni1": 0.4, "Ni2": 0.16}, "spin_polarisation_at_fermi_level_percent": -28, "list_of_orders": [{"order": "parallel spins", "energy_meV_per_magnetic_atom": 0}, {"order": "spins opposed in none of the Co–Co pairs at 4.68 Å, all at 6.26 Å and all at 6.75 Å", "energy_meV_per_magnetic_atom": 2.9}, {"order": "spins opposed in 1/3 of the Co–Co pairs at 4.68 Å, none at 6.26 Å and half at 6.75 Å", "energy_meV_per_magnetic_atom": 26}, {"order": "spins opposed in 2/3 of the Co–Co pairs at 4.68 Å, none at 6.26 Å and all at 6.75 Å", "energy_meV_per_magnetic_atom": 30}]}, "structure": {"cell": {"a": 4.673, "b": 8.105, "c": 6.265, "beta": 105.39}, "sites": [["Zr", "4i", 0.3964, 0, 0.7274], ["Co", "2a", 0, 0, 0], ["Ni", "4e", 0.25, 0.25, 0], ["Ni", "8j", 0.1204, 0.1668, 0.3438]], "relaxed_in": "r²SCAN", "starting_structure": "a calculated one, made by putting other elements into a structure from the Materials Project or the Crystallography Open Database and relaxing it with the learned potential PET-OMat"}, "ground_state": {"method": "r²SCAN", "program": "dft", "energy_above_hull_meV_per_atom": 35}, "notes_on_the_results": {"notes": ["By their coarse meshes of k-points, the list's energies can be several meV off.", "The polarisation is averaged over about 0.1 eV, and is negative since it favours the minority spin.", "The magnetic order is undecided, since the lowest states are too close to rank with confidence. One of them has opposed spins and no net moment, and the values are for another.", "This is the lowest state found from nine collinear starts. The list's distances and energies, per Co, are from rougher runs with fewer k-points, on the structure relaxed from parallel spins. With the full k-points, and relaxed only where that promised a gain, the best other state lies 1.4 meV per Co higher. The list leaves out further states, from +31 up."]}}